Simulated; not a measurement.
{"formula": "RuAs2", "space_group": "Pnnm", "property": "the band gap in LAK, TASK, mTASK or HLE17, semilocal stand-ins for a hybrid", "method": {"name": "a meta-GGA made for gaps, starting from the crystal as relaxed in r²SCAN", "program": "VASP 6.6.1", "settings": {"functional": "mTASK"}, "run_in": "mTASK", "in_general": "Each meta-GGA is self-consistent on the ground state's structure and magnetic order, without spin–orbit coupling. In our tests against measured gaps, mean errors for s–p semiconductors and wide-gap insulators were: TASK +0.1 and −0.5 eV, mTASK +0.4 and +0.5, LAK −0.2 and −2.4, HLE17 −0.3 and −1.7, and r²SCAN −0.6 and −2.5. All were low for oxides with empty d shells, and TASK averaged −0.7 in oxides and fluorides. VASP gives the levels, and our own scripts find the band edges. Any check in GPAW calls Libxc through a wrapper of our own for LAK and HLE17, and makes some of its PAW files afresh."}, "structure": {"cell": {"a": 5.435, "b": 6.202, "c": 3.001}, "sites": [["Ru", "2a", 0, 0, 0], ["As", "4g", 0.1708, 0.3668, 0]], "relaxed_in": "r²SCAN", "starting_structure": "a measured one from the Crystallography Open Database"}, "values": {"band_gap_in_mTASK_in_eV": 0.67, "excess_of_the_least_direct_gap_over_the_band_gap_in_mTASK_in_eV": 0.43}, "notes_on_the_results": {"notes": ["Band gap in mTASK, by VASP, on the structure that r²SCAN gave: 0.67 eV, indirect, from a point near k = (0.5, 0.5, 0.15) to a point near k = (0, 0, 0.25). The least direct gap is 1.09 eV, at a point near k = (0, 0.24, 0.25). Here k is in the reciprocal axes of the conventional cell.", "Band gap in r²SCAN itself, by our DFT code in the ground state: 0.57 eV, indirect, from a point near k = (0.5, 0.5, 0.16) to a point near k = (0, 0, 0.25)."]}, "run_times": {"this_calculation": ["VASP, mTASK ground state and band-edge search (6 atoms, 168 k-points): 85 s on 16 vCPUs (AMD EPYC)."]}}